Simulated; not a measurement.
{"formula": "U2O(PO4)2", "space_group": "Cmce", "property": "dielectric response", "method": {"name": "r²SCAN+U (U = 1 eV on uranium) finite displacements for the vibrations and the Born charges, by forces and Berry phases, and HSE06 perturbation theory for the electronic permittivity, at 0 K, in its magnetic order", "program": "dft", "known_error": "In our tests of this method on magnetic insulators in which HSE06 gave a value, most of them with a U, the electronic permittivity was typically 5% from the measured one (12 crystals, whose mean errors reached 10%), and the static one typically 7% (15, many measured at room temperature, whose mean errors reached 21%)."}, "notes": ["Perturbation theory here doesn't take r²SCAN with spin, so the electronic permittivity is HSE06's, on the same structure.", "The indices and the reflectance, at normal incidence, hold well below the gap and above the vibrations, and the polarisability is by Clausius and Mossotti's relation. A single permittivity is a mean over directions, and the single index and the reflectance follow from the mean electronic permittivity. The principal indices are listed lowest first, and the birefringence is their spread.", "Tensors have x along a and y in the plane of a and b, and a Born tensor is that of the atom at its site's listed position, with a row for each direction of the field. An element's sites are numbered in the structure's order.", "The listed frequencies are harmonic, at Γ and transverse, with each degenerate set given once. Stability away from Γ wasn't calculated.", "The values leave out spin–orbit coupling.", "The remaining notes are on the crystal's structure and ground state.", "The ground state's moments on uranium are the spins alone, without the orbital moments that spin–orbit coupling brings. The real moments on uranium, and their order, may be quite different, or they may vanish.", "In our tests on UO₂, CeO₂ and CeF₃, the gap in r²SCAN+U was about 1 to 3 eV too narrow (against the measured gaps in Chen and Kaltsoyannis, J. Phys. Chem. C 126, 11426, 2022; Lukens et al., Chemical Science, 2023; and Itoh et al., Journal of Luminescence, 2009).", "With spin–orbit coupling a gap in r²SCAN+U is usually too narrow, so it needn't be nearer the real one than the gap without.", "r²SCAN+U can choose the wrong magnetic order, or give one to a crystal that really has none."], "values": {"static_permittivity": 9.33, "electronic_permittivity": 3.04, "ionic_permittivity": 6.29, "refractive_index": 1.74, "principal_refractive_indices": [1.691, 1.746, 1.791], "birefringence": 0.099, "reflectance_below_the_gap": 0.073, "electronic_polarisability_Å3_per_formula_unit": 19.8, "static_permittivity_tensor": [[8.93, 0, 0], [0, 10.2, 0], [0, 0, 8.9]], "electronic_permittivity_tensor": [[2.86, 0, 0], [0, 3.21, 0], [0, 0, 3.05]], "born_charges_e": [{"site": "U", "mean": 5.44, "tensor": [[4.93, 0, 0], [0, 6.23, 0.37], [0, 0.44, 5.17]]}, {"site": "P", "mean": 4.37, "tensor": [[3.62, 0, 0], [0, 4.61, 0.09], [0, -0.15, 4.88]]}, {"site": "O1", "mean": -2.48, "tensor": [[-0.88, 0, 0], [0, -4.99, -1.91], [0, -1.99, -1.57]]}, {"site": "O2", "mean": -2.15, "tensor": [[-0.91, 0, 0], [0, -4.21, 0.75], [0, 0.76, -1.32]]}, {"site": "O3", "mean": -2.15, "tensor": [[-1.0, 0, 0], [0, -1.21, 0.62], [0, 0.72, -4.25]]}, {"site": "O4", "mean": -2.13, "tensor": [[-3.1, -0.43, -0.28], [-0.37, -1.46, -0.67], [-0.3, -0.5, -1.84]]}], "infrared_active_frequencies_cm-1": [47, 49, 120, 145, 156, 164, 167, 187, 196, 208, 210, 230, 236, 267, 367, 417, 422, 522, 543, 553, 582, 583, 655, 700, 908, 968, 976, 1020, 1024, 1086, 1117], "permittivity_that_each_adds": [0.0, 0.0, 0.02, 0.02, 0.09, 0.72, 0.01, 0.55, 0.11, 0.53, 1.26, 0.92, 0.01, 0.44, 0.01, 0.11, 0.0, 0.04, 0.0, 0.01, 0.29, 0.01, 0.21, 0.12, 0.27, 0.02, 0.16, 0.13, 0.0, 0.0, 0.22], "other_optical_frequencies_cm-1": [27, 59, 64, 69, 97, 109, 115, 121, 131, 131, 144, 147, 152, 167, 178, 188, 206, 211, 226, 231, 245, 265, 283, 350, 366, 373, 416, 425, 524, 540, 544, 562, 565, 606, 615, 914, 950, 951, 982, 984, 1012, 1012, 1082, 1244], "highest_polar_longitudinal_frequency_cm-1": 1250}, "structure": {"cell": {"a": 7.117, "b": 9.054, "c": 12.75}, "sites": [["U", "8f", 0, 0.2082, 0.0698], ["P", "8f", 0, 0.1092, 0.3575], ["O", "4a", 0, 0, 0], ["O", "8f", 0, 0.0576, 0.6231], ["O", "8f", 0, 0.1407, 0.2412], ["O", "16g", 0.1689, 0.1827, 0.4147]], "relaxed_in": "r²SCAN+U (U = 1 eV on uranium)", "starting_structure": "a calculated one from the Materials Project"}, "ground_state": {"method": "r²SCAN+U", "program": "dft", "energy_above_hull_meV_per_atom": 0, "magnetic_order": "antiferromagnetic"}, "notes_on_the_results": {"notes": ["Of the 6.29 that the ions add to the mean permittivity, 1.26 comes from the vibration at 210 cm⁻¹ (kinetic energy 61% O and 31% U), 0.92 from that at 230 cm⁻¹ (67% O, 21% U and 12% P) and 0.72 from that at 164 cm⁻¹ (73% O and 17% U). The polar vibrations' mean frequency, weighted by what each adds and taken over inverse squares, is 231 cm⁻¹.", "The lowest optical vibration's kinetic energy is 51% U and 41% O, and the highest one's 62% O and 38% P.", "The structure's symmetry forbids piezoelectricity.", "A comparison in PBEsol, with a U of 4 eV on uranium, on the crystal relaxed again, gave no result. The electrons, or their response, did not reach self-consistency. That relaxation, and any run in PBEsol with phonons or Berry phases, count in this record's times, but not in its values."]}, "run_times": {"this_property": ["r²SCAN+U finite-difference Γ-point phonons with their ground state (26 atoms, 48 k-points, spin-polarised): 69 min on 16 vCPUs (AMD EPYC).", "r²SCAN+U single point with Berry-phase polarisation, 25 runs (26 atoms, 75 k-points, spin-polarised): 2.3 to 6.7 min each on 16 vCPUs (AMD EPYC), summing to 1.9 h.", "HSE06 single point (26 atoms, 16 k-points, spin-polarised): 5.9 min on 16 vCPUs (AMD EPYC).", "HSE06 DFPT permittivity and Born charges with their ground state (26 atoms, 16 k-points, spin-polarised): 38 min on 32 vCPUs (AMD EPYC).", "PBEsol+U single point, 2 runs (26 atoms, 24 k-points, spin-polarised): 80 s to 2.5 min each on 4 vCPUs (AMD EPYC).", "PBEsol+U single point (26 atoms, 96 k-points, spin-polarised): 91 s on 16 vCPUs (AMD EPYC).", "PBEsol+U search for the lowest filling of the orbitals (26 atoms, 8 k-points, spin-polarised, light settings): 2.3 min on 4 vCPUs (AMD EPYC).", "PBEsol+U relaxation (26 atoms, 24 k-points, spin-polarised, 8 steps): 1.8 min on 16 vCPUs (AMD EPYC).", "PBEsol+U single point with band energies, 3 runs (26 atoms, 96 k-points, spin-polarised): from 71 s (bands at 10 k-points) to 1.7 min (bands at 55 k-points) on 16 vCPUs (AMD EPYC), summing to 4.3 min.", "PBEsol+U DFPT Γ-point phonons, permittivity and Born charges with their ground state, with its SCF unconverged, 2 runs (26 atoms, 24 k-points, spin-polarised): 20 to 26 min each on 16 vCPUs (AMD EPYC).", "Together these used 85 vCPU-hours."]}}